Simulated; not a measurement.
{"formula": "Cd2As2PI", "space_group": "C2/c", "property": "electric field gradients and quadrupole couplings", "method": {"name": "r²SCAN+rVV10", "program": "dft", "known_error": "In our tests on 74 crystals, 83 quadrupole couplings of various elements lay typically 10% from the measured ones, and within 25% four times in five, though small ones can be far off."}, "notes": ["The gradients are for atoms at rest. Vzz is the tensor's principal value of largest size. A coupling is the size of eQVzz/h, for the isotope's tabulated quadrupole moment Q (Stone, IAEA, INDC(NDS)-0833, 2021).", "Spin–orbit coupling is left out, which can move the gradients at and beside I. In our tests it moved some heavy elements' by next to nothing, and Bi's in Bi₂Se₃ by over half.", "The remaining notes are on the crystal's structure and ground state.", "The gap in r²SCAN+rVV10 is typically 20 to 30% too narrow, by our tests."], "caution": "Some of these results are doubtful; see the notes after them.", "values": {"sites": {"Cd": {"Vzz_1e21_V_per_m2": -15.4, "asymmetry": 0.62}, "As": {"Vzz_1e21_V_per_m2": -20.0, "asymmetry": 0.59, "isotope": "75As", "quadrupole_coupling_size_MHz": 150, "highest_NQR_line_MHz": 79.4}, "P": {"Vzz_1e21_V_per_m2": -7.26, "asymmetry": 0.84}, "I": {"Vzz_1e21_V_per_m2": -19.2, "asymmetry": 0.06, "Vzz_axis": "along c", "isotope": "127I", "quadrupole_coupling_size_MHz": 319, "highest_NQR_line_MHz": 95.6}}}, "structure": {"cell": {"a": 8.329, "b": 9.515, "c": 7.878, "beta": 100.84}, "sites": [["Cd", "8f", 0.2438, 0.1467, 0.2091], ["As", "8f", 0.1248, 0.4514, 0.466], ["P", "4e", 0, 0.2995, 0.25], ["I", "4e", 0, 0.8748, 0.25]], "relaxed_in": "r²SCAN+rVV10", "starting_structure": "a calculated one, made by putting other elements into a structure from the Materials Project or the Crystallography Open Database and relaxing it with the learned potential PET-OMat"}, "ground_state": {"method": "r²SCAN+rVV10", "program": "dft", "energy_above_hull_meV_per_atom": 10, "magnetic_order": "none"}, "notes_on_the_results": {"notes": ["By Löwdin's projections, I's p orbital along the axis of Vzz holds 1.93 electrons, and the two across it 1.84 each on average. These counts move charge from anions to cations, so they compare only between sites with like neighbours, and to about 0.03 electron. In our tests an imbalance of under 0.2 electron followed the gradient poorly.", "Where the asymmetry is near 1, Vzz's sign and axis say little."]}, "run_times": {"this_property": ["r²SCAN+rVV10 single point with electric field gradients (12 atoms, 147 k-points): 14 s on 16 vCPUs (Intel Xeon).", "r²SCAN+rVV10 single point (12 atoms, 147 k-points): 10 s on 16 vCPUs (AMD EPYC).", "Together these used 6.4 vCPU-minutes."]}}